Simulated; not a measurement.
{"formula": "Na2AgCdBr6", "space_group": "P1", "property": "refractive index and optical absorption", "method": {"name": "r²SCAN+rVV10 by independent particles, moved to HSE06's gap, without excitons, local fields, phonons or spin–orbit coupling", "program": "dft", "known_error": "We have no test on magnets, and in our tests on 54 other crystals with direct gaps over 1.2 eV, it missed the refractive index measured below the gap by 3% on average."}, "notes": ["The onsets share the error of HSE06's gap. We have no test on such magnets, and in our tests on 44 magnetic insulators of 3d metals HSE06 missed the measured gap by 0.7 eV on average.", "The remaining notes are on the crystal's structure and ground state.", "r²SCAN+rVV10 can choose the wrong magnetic order, or give one to a crystal that really has none."], "caution": "Some of these results are doubtful; see the notes after them.", "structure": {"cell": {"a": 7.021, "b": 7.063, "c": 7.459, "alpha": 62.04, "beta": 89.67, "gamma": 63.16}, "sites": [["Na", "1a", 0, 0, 0], ["Na", "1a", 0.4946, 0.0119, 0.5042], ["Ag", "1a", 0.1915, 0.6078, 0.5815], ["Cd", "1a", 0.6913, 0.6092, 0.0884], ["Br", "1a", 0.0833, 0.4897, 0.3256], ["Br", "1a", 0.2991, 0.7531, 0.8097], ["Br", "1a", 0.4135, 0.7697, 0.319], ["Br", "1a", 0.5818, 0.0849, 0.84], ["Br", "1a", 0.7948, 0.1418, 0.2985], ["Br", "1a", 0.9209, 0.5033, 0.7967]], "relaxed_in": "r²SCAN+rVV10", "starting_structure": "a calculated one from the Alexandria database"}, "values": {"refractive_index_at_long_wavelengths": 2.38, "electronic_permittivity": 5.67, "refractive_index_at_589_nm": 1.92, "refractive_index_at_589_nm_by_polarisation": {"at 26° from a": 1.89, "at 46° from c": 1.79, "at 35° from b": 2.13}, "birefringence_at_long_wavelengths": 0.611, "birefringence_at_589_nm": 0.336, "abbe_number": null, "onset_of_direct_absorption_at_1_per_μm_eV": 1.06, "onset_above_band_gap_eV": 0.07, "onset_of_direct_absorption_at_10_per_μm_eV": 1.07, "direct_absorption_at_589_nm_per_μm": 19, "efficiency_of_an_ideal_solar_cell_0.5_μm_thick_by_direct_absorption_percent": 28.6}, "ground_state": {"method": "r²SCAN+rVV10", "program": "dft", "energy_above_hull_meV_per_atom": 57, "magnetic_order": "antiferromagnetic"}, "notes_on_the_results": {"notes": ["Every transition is moved up by 0.63 eV, which makes the least direct gap 1.06 eV, as in HSE06. The band gap in HSE06 is 0.98 eV, and without phonons nothing is absorbed between the two.", "The transition across r²SCAN+rVV10's least direct gap is weak: its Kane energy 2|p|²/m is 0.01 eV, as a mean over polarisations. No transition at that point up to 3.0 eV higher has a mean Kane energy of 1 eV. But absorption is strong just above that gap, so the transition across the least direct gap doesn't describe the edge.", "Up to 8 eV, the mean ε₂, smoothed by 0.1 eV, has peaks of 4.2 at 1.1 eV, 4.6 at 1.8 eV and 1.6 at 5.4 eV.", "Light of 589 nm lies above the direct gap, so the index there is the real part of a complex one, which we haven't tested and which can change fast with the wavelength. The mean index doesn't rise from 656 nm to 486, where it is 2.02 and 1.68, so it has no Abbe number.", "Sunlight (AM1.5G) offers 49.1 mA/cm² above the band gap of 0.98 eV, of which a film 500 nm thick on a mirror, with no reflection at its front, absorbs 44.8 by direct transitions. With only the radiative loss of a perfect absorber with that gap, a film's efficiency would be 28.6%. That is as uncertain as the absorption near the edge.", "The shift exceeds the gap that it corrects, so the strength of the absorption near the edge is uncertain. Where that absorption is strong, the index is uncertain too, even at long wavelengths. In a magnet one shift for all transitions is crude, and those within an ion's own shell, which colour many such crystals, are missing.", "The remaining notes are on the crystal's structure and ground state.", "In r²SCAN+rVV10, a gap as narrow as this crystal's is often half the real one, or less."]}, "run_times": {"this_property": ["HSE06 single point with band energies (20 atoms, 18 k-points, bands at 11 k-points, spin-polarised): 88 s on 32 vCPUs (Intel Xeon).", "PBEsol+U single point (20 atoms, 4 k-points, spin-polarised): 5 s on 4 vCPUs (AMD EPYC).", "HSE06 single point (20 atoms, 18 k-points, spin-polarised): 23 s on 32 vCPUs (AMD EPYC).", "r²SCAN+rVV10 single point with independent-particle optics (20 atoms, 72 k-points, 36-point k-mesh for the optics, 199 bands, k·p interpolation between the k-points, spin-polarised): 2.4 min on 16 vCPUs (Intel Xeon).", "r²SCAN+rVV10 single point with independent-particle optics (20 atoms, 72 k-points, 1 k-point for the optics, 26 empty bands, spin-polarised): 1.7 min on 16 vCPUs (Intel Xeon).", "Together these used 2.1 vCPU-hours."]}}